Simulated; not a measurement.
{"formula": "MnCrAsO6", "space_group": "P4_2nm", "property": "relaxed structure and formation energy", "method": {"name": "r²SCAN+U (U = 1.7 eV on Mn and 1 eV on Cr)", "program": "dft", "known_error": "On oxides and halides with a U in our tests, it missed measured formation enthalpies by 0.03 eV per atom and volumes by 1% on average. Its competing phases and elements may have used any of our builds. Put on one zero, their energies agreed within 0.13 meV per atom in nine of ten, but about one magnetic run in fifty ended in another state."}, "notes": ["A learned potential took the relaxation's first steps, and DFT finished it. No distortion of lower symmetry was looked for, except any that an order of spins or orbitals brings, so the crystal may be unstable against one.", "The hull is built from a list of measured and predicted phases of these elements, in the same method. Most of those were relaxed by a learned potential and then loosely by DFT, which in a few left the potential's cell as it was.", "The energies of the metals with a U, and of O₂, F₂ and Cl₂, each have a shift that is fitted to measured formation enthalpies.", "A label such as O1 counts that element's sites, in the structure's order.", "The formation energy is relative to Mn's fitted energy, Cr's fitted energy, black As (not its usual form) and O₂'s fitted energy.", "Our list of phases has no other structure of this formula, so none was compared.", "In our tests on oxides, the gap in r²SCAN with a U missed measured ones by 0.5 eV on average, and was about as often too wide as too narrow.", "r²SCAN+U can choose the wrong magnetic order, or give one to a crystal that really has none."], "structure": {"cell": {"a": 4.422, "c": 8.652}, "sites": [["Mn", "2a", 0, 0, 0], ["Cr", "2a", 0, 0, 0.3294], ["As", "2a", 0, 0, 0.6639], ["O", "4c", 0.1861, 0.1861, 0.8267], ["O", "4c", 0.1942, 0.1942, 0.5061], ["O", "4c", 0.2041, 0.2041, 0.1601]], "relaxed_in": "r²SCAN+U (U = 1.7 eV on Mn and 1 eV on Cr)", "before_relaxation": {"source": "a calculated one from the Alexandria database", "space_group": "P4_2nm", "cell": {"a": 4.491, "c": 8.866}, "sites": [["Mn", "2a", 0, 0, 0], ["Cr", "2a", 0, 0, 0.3309], ["As", "2a", 0, 0, 0.6646], ["O", "4c", 0.1859, 0.1859, 0.8261], ["O", "4c", 0.193, 0.193, 0.507], ["O", "4c", 0.2028, 0.2028, 0.1613]]}}, "values": {"formation_energy_eV_per_atom": -1.835, "energy_above_hull_meV_per_atom": 1, "band_gap_eV": 0.75, "gap_is_direct": false, "least_direct_gap_eV": 1.41, "density_g_per_cm3": 5.46, "volume_Å3_per_atom": 9.4, "magnetic_order": "ferrimagnetic", "kind_of_order_is_decided_in_this_method": true, "net_moment_μB_per_formula_unit": 0.0, "dimensions_of_bonding": 3, "is_polar": true, "nearest_neighbours_Å": {"As–O": 1.83, "Mn–O": 1.88, "Cr–O": 1.94}, "neighbours": {"Mn": "6 O (2 at 1.88, 2 at 1.90 and 2 at 1.91 Å) [MnO₆ octahedron, angles 76 to 100°]", "Cr": "6 O (2 at 1.94, 2 at 1.95 and 2 at 1.96 Å) [CrO₆ octahedron, angles 77 to 100°]", "As": "6 O (4 at 1.83 and 2 at 1.85 Å) [AsO₆ octahedron, angles 79 to 99°]", "O1": "1 As at 1.83 Å, 1 Mn at 1.90 Å and 1 Cr at 1.96 Å", "O2": "1 As at 1.83 Å, 1 Mn at 1.91 Å and 1 Cr at 1.95 Å", "O3": "1 As at 1.85 Å, 1 Mn at 1.88 Å and 1 Cr at 1.94 Å"}, "shortest_distances_of_other_pairs_Å": {"Mn–Cr": 2.85}, "lowest_mixture_of_other_formulas": [{"formula": "CrAsO4", "space_group": "Pbcn", "share_of_atoms": 0.667, "formation_energy_eV_per_atom": -1.836, "structure_is_from": "our own calculations"}, {"formula": "MnO2", "space_group": "P4_2/mnm", "share_of_atoms": 0.333, "formation_energy_eV_per_atom": -1.836, "structure_is_from": "the Materials Project"}], "energy_above_that_mixture_meV_per_atom": 1}, "notes_on_the_results": {"notes": ["Through its 6 O, Mn shares edges with 1 Cr and 1 As, and corners with 4 Cr and 4 As. Through its 6 O, Cr shares edges with 1 Mn and 1 As, and corners with 4 Mn and 4 As. Through its 6 O, As shares edges with 1 Mn and 1 Cr, and corners with 4 Mn and 4 Cr.", "The relaxed crystal is itself among the listed phases, one from Alexandria.", "Occupations of the d shells' natural orbitals, out of 1 for each spin, with U = 1 eV on Cr and 1.7 eV on Mn: Mn, majority 0.99 × 3, 0.47, 0.44 and minority 0.33, 0.31, 0.17, 0.16, 0.10; Cr, majority 0.97 × 2, 0.96, 0.31, 0.29 and minority 0.25, 0.24, 0.10 × 2, 0.06.", "The band gap runs from the top of the valence bands at A in the spin of the negative moments to the bottom of the conduction bands at a point near k = (0.5, 0.5, 0.17) in the other. At their nearest, the two edges' k-points lie 0.24 Å⁻¹ apart. The least direct gap within one spin lies at Γ. Here k is in the reciprocal axes of the conventional cell."]}, "run_times": {"relaxation_and_ground_state": ["The learned potential PET-OMat, first guess at the structure, which DFT may not use (18 atoms): 11 s on 4 vCPUs (AMD EPYC).", "r²SCAN+U single point, 16 runs (18 atoms): from 16 s (100 k-points, spin-polarised, light settings) to 43 s (216 k-points, spin-polarised) on 4 vCPUs (AMD EPYC), summing to 8.4 min.", "r²SCAN+U single point, 11 runs (spin-polarised): from 13 s (36 atoms, 75 k-points, light settings) to 41 s (36 atoms, 147 k-points) on 16 vCPUs (AMD EPYC), summing to 4.0 min.", "r²SCAN+U search for the lowest filling of the orbitals (18 atoms, 18 k-points, spin-polarised, light settings): 29 s on 4 vCPUs (AMD EPYC).", "r²SCAN+U relaxation, 3 runs (spin-polarised): from 17 s (18 atoms, 100 k-points, 6 steps) to 27 s (36 atoms, 75 k-points, 5 steps) on 16 vCPUs (AMD EPYC), summing to 63 s.", "r²SCAN+U single point with band energies, 2 runs (18 atoms, 294 k-points, spin-polarised): 18 s (bands at 13 k-points) and 26 s (bands at 92 k-points) on 16 vCPUs (AMD EPYC).", "Together these used 2.1 vCPU-hours."]}}